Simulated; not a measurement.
{"formula": "TmTe", "space_group": "Fm-3m", "property": "a calculation that gave no result", "of": "the optical frequencies, with the atoms that move in each", "method": {"name": "lattice dynamics at Γ, starting from the crystal as relaxed in r²SCAN", "program": "our DFT code", "in_general": "The harmonic frequencies at the zone centre of the primitive cell are calculated in the ground state's own method and magnetic order, for a metal or an insulator. They leave out the longitudinal shift, anharmonicity and the rest of the zone, so they can't show that a crystal is stable. Against 15 or more crystals' measurements, r²SCAN's and HSE06's highest frequency was typically 2 or 3% off, more if soft. Our DFT code gives the force constants, or VASP the forces on displaced atoms, from which our own scripts take them. The scripts impose the crystal's symmetry and the acoustic sum rule, and find the modes.", "caveats": ["Its ground states have the 4f electrons of Tm in the valence, without multiplets, so a moment is a spin moment alone. The real Tm²⁺ ion also has a larger orbital moment."]}, "notes": ["Its times may leave out other runs that it had begun."], "structure": {"cell": {"a": 6.256}, "sites": [["Tm", "4a", 0, 0, 0], ["Te", "4b", 0.5, 0.5, 0.5]], "relaxed_in": "r²SCAN", "starting_structure": "a measured one from the Crystallography Open Database"}, "notes_on_the_results": {"notes": ["The electrons, or their response, did not reach self-consistency."]}, "run_times": {"this_calculation": ["Our DFT code, r²SCAN finite-difference Γ-point phonons with their ground state, with its SCF unconverged, 2 runs (8 atoms, 360 k-points, spin-polarised): 11 to 45 min each on 16 vCPUs."]}}